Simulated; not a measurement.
{"formula": "Cs3Ca2USe6", "space_group": "C2/m", "property": "magnetic ordering temperature, exchange couplings and magnons", "method": {"name": "r²SCAN+rVV10 fit to collinear orders' energies, with a classical Monte Carlo", "program": "The DFT code and UppASD 6.0.2", "known_error": "Our tests had too few crystals with such spins to give its error."}, "notes": ["These values belong to the calculated collinear order, which may well not be the real one, and another order would have others.", "The couplings are from the energies of collinear orders, with the relaxed crystal held. 10 runs were made, in cells of up to 24 atoms. The k-meshes have 12 to 18 points.", "The Curie–Weiss temperature is much rougher than an ordering temperature, and can have the wrong sign where couplings compete.", "With the same couplings, quantum spins S would have mean-field and Curie–Weiss temperatures (S + 1)/S times as large as these classical ones.", "The remaining notes are on the crystal's structure and ground state.", "A partly filled 5f shell has several states in r²SCAN, and a calculation can end in one that is up to 0.1 eV per atom above the lowest, with another gap and another ranking of the magnetic orders.", "The ground state's moments on uranium are the spins alone, without the orbital moments that spin–orbit coupling brings. The real moments on uranium, and their order, may be quite different, or they may vanish.", "r²SCAN puts the filled 5f levels of uranium too high and the empty ones too low, so the real gap may be much wider than r²SCAN's.", "With spin–orbit coupling a gap in r²SCAN+rVV10 is usually too narrow, so it needn't be nearer the real one than the gap without.", "r²SCAN+rVV10 can choose the wrong magnetic order, or give one to a crystal that really has none."], "caution": "Some of these results are doubtful; see the notes after them.", "values": {"neel_temperature_K": null}, "structure": {"cell": {"a": 7.398, "b": 12.795, "c": 8.629, "beta": 106.45}, "sites": [["Cs", "2a", 0, 0, 0], ["Cs", "4g", 0, 0.325, 0], ["Ca", "4h", 0, 0.1659, 0.5], ["U", "2d", 0, 0.5, 0.5], ["Se", "4i", 0.2518, 0, 0.69], ["Se", "8j", 0.2181, 0.3438, 0.6856]], "relaxed_in": "r²SCAN+rVV10", "starting_structure": "a calculated one from the Alexandria database"}, "ground_state": {"method": "r²SCAN+rVV10", "program": "dft", "energy_above_hull_meV_per_atom": 0, "magnetic_order": "antiferromagnetic"}, "notes_on_the_results": {"notes": ["The fit is too poor for any of the figures below to be given as a value. Such a misfit comes from couplings of more than two spins, from orbitals that are filled differently in different orders, or from longer couplings than could be fitted.", "They are fitted to E = −Σ J e·e over pairs of unit vectors, so a positive J favours parallel spins. There are 3 couplings, out to 8.6 Å, which take in those of longer bonds. Of the couplings, 1 is too small to tell from none, and taken as none. The fit misses the energies by 0.20 meV per spin, where those energies span 1.5 meV per spin. The spins are U 1.0 μB, as their shares of the net moment when all are parallel. Spin–orbit coupling is left out, and the functional describes the f moments of U badly, so what follows may be far from the truth.", "The chief couplings in meV, each with the first atom's number of such neighbours and how their spins lie: U–U −0.31 (2 at 7.39 Å, opposed), −0.28 (4 at 7.39 Å, half opposed).", "All of one atom's couplings add up to: U +0.62 meV. In such a sum each counts as positive where it favours this order. In the model, parallel spins lie 1.2 meV per spin above this order, with the structure held.", "Cooled in UppASD, the model ends in a spiral or canted state, 0.13 meV per spin below this order. That gain is 29.3% of the cooled state's energy. In that state the U–U pairs at 7.39 Å that are parallel in this order have a mean cosine of −0.50, and the U–U pairs at 7.39 Å that are opposed in this order have a mean cosine of −0.50. The gain is under twice what the fit misses its own energies by, so it doesn't show which state is really lower.", "In a classical Monte Carlo (UppASD) the cooled state orders at 1.0 K, against 3.4 K in mean field. That state isn't the collinear order that was calculated. In one direction its order has next to no stiffness, since its layers or chains are hardly coupled or since couplings cancel, and a lone layer or chain of such spins never quite orders. So the Monte Carlo's figure is only an estimate: the temperature at which the order spreads across the finite sample that was simulated, or across one of its layers. Whether and where the real crystal orders would depend on its anisotropy and on quantum fluctuations, which are left out. The Curie–Weiss temperature is −6.8 K for these classical spins.", "The remaining notes are on the crystal's structure and ground state.", "The spins lie 7.4 Å or more apart and hardly couple, so they would be paramagnetic at all but the lowest temperatures.", "The ground state's band edges weren't searched for again with spin–orbit coupling, so its gap with that may be too wide."]}, "run_times": {"this_property": ["r²SCAN+rVV10 single point, 10 runs (24 atoms, spin-polarised): from 11 s (12 k-points) to 39 s (18 k-points) on 16 vCPUs, summing to 3.3 min.", "UppASD, classical Heisenberg Monte Carlo temperature scan with the model's ground state (2 spins and 6 couplings per cell, supercells of some thousands of spins): 44 s on 16 vCPUs (AMD EPYC).", "Together these used 64 vCPU-minutes."]}}